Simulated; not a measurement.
{"formula": "Mg2ZnTe3", "space_group": "Cc", "property": "point defect", "of": {"defect": "Ho on Zn's site"}, "method": {"name": "HSE06 supercell at one k-point, with the atoms held where r²SCAN+rVV10 left them after a search in PBEsol, and corrected for its size, with the 4f electrons of Ho held in the core, as many as Ho³⁺ has", "program": "VASP 6.6.1, with our DFT code for the band gap and the permittivities, and pydefect 0.10.1 for the correction", "known_error": "This sort of defect wasn't checked systematically, but donors' levels deeper than 0.1 eV were 0.3 eV from measured ones on average, and anion vacancies' 0.5 eV; any level at which the 4f shell of Ho gains or loses an electron is missing, and so is any charge that needs one."}, "notes": ["Charges from +1 to −3 were calculated, in a supercell of 48 atoms whose images lie 11.8 Å apart. There, at one mean-value k-point, away from Γ, VASP relaxed 21 defect structures with PBEsol, and then, with r²SCAN+rVV10, the best at each charge that the defect held. A relaxation stops, often at its first step in the second functional, once it is predicted to gain under 4 meV more in the first or 8 meV in the second, and that gain is counted. One that runs out of steps may have up to 50 meV left. The size correction (after Kumagai and Oba) uses a static permittivity of 8.2.", "This Ho has its usual valence at a charge of +1, so at −1 the last electrons may be trapped on the host's atoms beside it. Only the nearest neighbours are listed, so longer bonds may be left out.", "The remaining notes are on the crystal's structure and ground state.", "The gap in r²SCAN+rVV10 is typically 20 to 30% too narrow, by our tests.", "With spin–orbit coupling a gap in r²SCAN+rVV10 is usually too narrow, so it needn't be nearer the real one than the gap without."], "caution": "Some of these results are doubtful; see the notes after them.", "values": {"host_band_gap_eV": 2.93, "stable_charges": [1, -1], "transition_levels": [{"charges": "+1/-1", "above_valence_band_eV": 2.41, "below_conduction_band_eV": 0.52}]}, "structure": {"cell": {"a": 7.737, "b": 13.444, "c": 7.714, "beta": 109.17}, "sites": [["Mg", "4a", 0, 0.0841, 0], ["Mg", "4a", 0.0006, 0.253, 0.5006], ["Zn", "4a", 0.0012, 0.4199, 0.0014], ["Te", "4a", 0.3633, 0.4159, 0.1189], ["Te", "4a", 0.3799, 0.2421, 0.6199], ["Te", "4a", 0.3824, 0.077, 0.1364]], "relaxed_in": "r²SCAN+rVV10", "starting_structure": "a calculated one from the Alexandria database"}, "ground_state": {"method": "r²SCAN+rVV10", "program": "our DFT code", "energy_above_hull_meV_per_atom": 14, "magnetic_order": "none"}, "notes_on_the_results": {"notes": ["VASP then ran HSE06 on five of the defect's structures and on the perfect cell, with the atoms held. Those are the states that were stable in r²SCAN or might become so, and the hybrid hasn't tested any other charge. The valence-band top is the perfect cell's highest level, moved by r²SCAN's step from its k-point to the true top, and the gap of 2.9 eV is HSE06's by our DFT code. These values leave out spin–orbit coupling, which narrows the ground state's gap by 0.25 eV.", "As the Fermi level rises through the gap, the defect's charge goes from +1 to −1. (+1/−1) lies 2.41 eV above the valence-band top and 0.52 eV below the conduction-band bottom. It takes more than one electron at once (negative U), and there the charge 0 lies 0.22 eV higher.", "Counting from the valence-band top, the study from r²SCAN+rVV10's energies, in the same gap, has (+1/−1) at 2.32 eV.", "At a charge of +1, it has 4 Te at 2.91 Å, where Zn had 4 Te at 2.65 Å. At a charge of −1, it has 1 Zn at 2.87 Å and 4 Te at 2.89 to 3.06 Å, where Zn had 4 Te at 2.65 Å, and lies 0.4 Å off the site, and one Zn atom has moved 1.8 Å towards the defect's site.", "At a charge of −3 at least one starting structure didn't settle, or rearranged the whole cell, and is left out. The 4f electrons of Ho are held in the core, so any band edge, level or trapping that they would bring is left out.", "HSE06 often makes so wide a gap too narrow, by a few tenths of an eV or, in the widest, by over 2 eV, so levels may lie further from one edge or both than is given, and one just inside the true gap may be missed."]}, "run_times": {"this_property": ["Our DFT code, r²SCAN single point, 2 runs (12 atoms): 28 s (3×3×3 k-mesh) and 40 s (5×5×5 k-mesh) on 4 vCPUs.", "Our DFT code, r²SCAN single point with band energies, 3 runs (12 atoms): from 17 s (4×4×4 k-mesh, bands at 4 k-points) to 2.6 min (3×3×3 k-mesh, bands at 80 k-points) on 4 vCPUs, summing to 3.2 min.", "Our DFT code, HSE06 single point with band energies (12 atoms, 3×3×3 k-mesh, bands at 3 k-points): 75 s on 16 vCPUs (AMD EPYC).", "Our DFT code, r²SCAN DFPT Γ-point phonons, permittivity and Born charges with their ground state (12 atoms, 36 k-points, further k-points of its own for the field's response): 8.8 min on 4 vCPUs (Intel Xeon Platinum 8259CL).", "pydefect, finite-size charge corrections, 31 runs: 2 to 4 s each on 4 vCPUs, summing to 83 s.", "Its runs, timed or not, include those on the perfect crystal, and the semilocal search for the defect's structures."]}}